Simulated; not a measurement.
{"formula": "Ca2Cu2Si3", "space_group": "Cmcm", "property": "electric field gradients and quadrupole couplings", "method": {"name": "r²SCAN", "program": "dft", "known_error": "In our tests on 74 crystals, 83 quadrupole couplings of various elements lay typically 10% from the measured ones, and within 25% four times in five, though small ones can be far off."}, "notes": ["The gradients are for atoms at rest. Vzz is the tensor's principal value of largest size. A coupling is the size of eQVzz/h, for the isotope's tabulated quadrupole moment Q (Stone, IAEA, INDC(NDS)-0833, 2021). A site's number counts its element's sites in the structure's order."], "caution": "Some of these results are doubtful; see the notes after them.", "structure": {"cell": {"a": 4.256, "b": 17.737, "c": 6.621}, "sites": [["Ca", "4c", 0, 0.0563, 0.25], ["Ca", "4c", 0, 0.8405, 0.25], ["Cu", "8f", 0, 0.313, 0.5616], ["Si", "4c", 0, 0.2255, 0.25], ["Si", "8f", 0, 0.4401, 0.0738]], "relaxed_in": "r²SCAN", "starting_structure": "a calculated one from the Alexandria database"}, "values": {"sites": {"Ca1": {"Vzz_1e21_V_per_m2": 0.64, "asymmetry": 0.25, "isotope": "43Ca", "quadrupole_coupling_size_MHz": 0.628, "highest_NQR_line_MHz": 0.134}, "Ca2": {"Vzz_1e21_V_per_m2": 1.35, "asymmetry": 0.52, "isotope": "43Ca", "quadrupole_coupling_size_MHz": 1.33, "highest_NQR_line_MHz": 0.278}, "Cu": {"Vzz_1e21_V_per_m2": -1.92, "asymmetry": 0.87, "Vzz_axis": "at 43° to its shortest bond (to Si)", "isotope": "63Cu", "quadrupole_coupling_size_MHz": 10.2, "highest_NQR_line_MHz": 5.7}, "Si1": {"Vzz_1e21_V_per_m2": 2.17, "asymmetry": 0.59}, "Si2": {"Vzz_1e21_V_per_m2": 0.74, "asymmetry": 0.74}}}, "ground_state": {"method": "r²SCAN", "program": "dft", "energy_above_hull_meV_per_atom": 63, "magnetic_order": "none"}, "notes_on_the_results": {"notes": ["At Cu, a coarser mesh of k-points changes the gradient by 7%.", "By Löwdin's projections, Cu's d orbitals hold 9.71 electrons, and dxy + dx²−y² − (dxz + dyz)/2 − dz² is +0.02, with z along the axis of Vzz. These counts move charge from anions to cations, so they compare only between sites with like neighbours, and to about 0.03 electron. A positive imbalance makes Vzz more positive, but uneven p orbitals, which aren't counted, often outweigh it.", "At Ca1, Ca2, Si1 and Si2, a coarser mesh of k-points may change the gradient by up to a quarter, or by 0.04 × 10²¹ V/m² where it is small.", "Where the asymmetry is near 1, Vzz's sign and axis say little."]}, "run_times": {"this_property": ["r²SCAN single point with electric field gradients, 2 runs (14 atoms): 9 s (360 k-points) and 16 s (750 k-points) on 16 vCPUs (AMD EPYC).", "r²SCAN single point (14 atoms, 360 k-points): 12 s on 16 vCPUs (AMD EPYC).", "Together these used 9.9 vCPU-minutes."]}}